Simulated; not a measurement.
{"formula": "CrB", "space_group": "Cmcm", "property": "plasma frequency and Fermi velocity", "method": {"name": "r²SCAN", "program": "The DFT code and BoltzTraP2 26.3.1", "known_error": "In our tests on 28 metals, its plasma frequencies missed the measured ones by 13% in the median and were mostly too high, most of all in the magnets Fe and FeSn, at 1.7 and 2.6 times the measured."}, "notes": ["BoltzTraP2 interpolated the bands from 2130 irreducible k-points. The sums over the Fermi surface are at 300 K, without spin–orbit coupling, averaged over magnetic domains. The plasma frequency is Drude's, unscreened. All electrons are taken to have one mean free path λ, which isn't calculated. Correlations that make electrons heavier are left out.", "These are the figures of the magnetic order that is given, and can change much with that order.", "The remaining notes are on the crystal's structure and ground state.", "A real form can lie above another if it is made at high pressure or temperature. DFT can also misrank two forms, as r²SCAN puts rutile above anatase, and hcp Co above bcc.", "r²SCAN puts the magnetic metals Cr, Fe and Co too low in energy beside many of their compounds, so one that has been made can seem unstable, most of all where that element is among its competing phases."], "caution": "The crystal's structure or ground state is in some doubt; see the notes after the results.", "values": {"plasma_frequency_eV": 3.5, "rms_fermi_velocity_1e5_m_per_s": 2.72, "resistivity_times_mean_free_path_1e-16_ohm_m2": 12.0, "lowest_plasma_frequency_eV": 3.42, "highest_plasma_frequency_eV": 3.56, "resistivity_times_mean_free_path_along_best_axis_1e-16_ohm_m2": 11.2, "resistivity_times_mean_free_path_along_worst_axis_1e-16_ohm_m2": 13.1}, "structure": {"cell": {"a": 2.905, "b": 7.815, "c": 2.912}, "sites": [["Cr", "4c", 0, 0.1453, 0.25], ["B", "4c", 0, 0.4351, 0.25]], "relaxed_in": "r²SCAN", "starting_structure": "a measured one from the Crystallography Open Database"}, "ground_state": {"method": "r²SCAN", "program": "dft", "energy_above_hull_meV_per_atom": 7, "magnetic_order": "antiferromagnetic"}, "notes_on_the_results": {"notes": ["The plasma frequency is 3.56 eV along c, 3.52 along a and 3.42 along b, with a root mean square of 3.50.", "The resistivity times λ is 11.2 × 10⁻¹⁶ Ω m² along c, 11.8 along a and 13.1 along b, with a harmonic mean of 12.0.", "The remaining notes are on the crystal's structure and ground state.", "The crystal lies 7 meV per atom above another structure of this formula, one from the Materials Project in space group I4_1/amd.", "DFT often gives a metal weak moments that the real one lacks, so this one's may not be real."]}, "run_times": {"this_property": ["r²SCAN single point with band energies, 6 runs (8 atoms, 3,456 k-points, spin-polarised): from 40 s (bands at 320 k-points) to 2.4 min (bands at 1,065 k-points) on 16 vCPUs, summing to 7.4 min.", "BoltzTraP2, band interpolation and Boltzmann transport, 3 runs (8 atoms, 14 bands): from 7 s (282 irreducible k-points) to 22 s (2,130 irreducible k-points) on 4 vCPUs (AMD EPYC), summing to 38 s.", "Together these used 2.0 vCPU-hours."]}}